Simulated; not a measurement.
{"material": "amorphous Al₆₁Mg₁₇P₁₄Si₈ oxide", "nominal_atomic_percent": {"Al": 23.51, "Mg": 6.55, "O": 61.46, "P": 5.39, "Si": 3.08}, "how_its_cells_were_made": "The learned potential PET-MAD-S 1.6 cooled 6 melts of about 99 atoms (starting temperature 3200 to 3700 K) at 70 to 82 K/ps, with its pressure corrected to DFT's, to 45% of their starting temperature, and then to 300 K in a few ps. VASP, in r²SCAN+rVV10 without spin, then relaxed each glass's atoms and volume at 0 K. Springs kept the hot anions from pairing. So fast a quench leaves more disorder than a real glass has, and the composition may really crystallise or unmix.", "cell": "Number 4 of 6. One cell's values scatter about the glass's.", "atoms_in_the_cell": {"Al": 24, "Mg": 6, "O": 63, "P": 6, "Si": 3}, "structure": {"method": "A learned potential's quench, last relaxed in r²SCAN+rVV10 by our DFT code.", "cubic_cell_side_angstrom": 10.641, "positions_angstrom": {"Al": [[2.37, 8.38, 7.48], [7.61, 4.12, 2.64], [0.45, 0.18, 7.21], [2.15, 2.75, 8.16], [1.32, 6.68, 4.96], [7.65, 7.28, 3.07], [8.57, 9.51, 6.09], [10.14, 8.96, 3.4], [5.87, 3.91, 10.58], [10.35, 2.02, 9.54], [6.25, 9.08, 0.54], [2.61, 4.01, 3.56], [8.42, 4.03, 10.01], [3.31, 1.75, 0.2], [1.89, 5.58, 7.91], [3.57, 9.17, 10.27], [8.73, 8.13, 0.58], [5.67, 0.91, 9.57], [10.32, 4.26, 4.67], [4.36, 6.67, 9.51], [5.65, 6.5, 1.45], [6.4, 5.33, 7.74], [6.87, 8.46, 8.45], [1.57, 3.89, 0.53]], "Mg": [[10.1, 8.19, 8.54], [5.2, 8.65, 5.94], [8.1, 1.74, 7.45], [2.56, 9.44, 4.75], [0.01, 1.54, 1.59], [9.17, 1.33, 3.99]], "O": [[5.22, 1.9, 5.43], [5.58, 4.04, 6.89], [4.01, 5.0, 3.95], [9.18, 7.84, 2.39], [6.96, 9.11, 6.78], [1.31, 4.06, 7.5], [2.91, 7.23, 4.34], [6.83, 8.82, 3.5], [0.41, 1.5, 3.42], [10.42, 7.69, 0.07], [8.13, 6.97, 4.75], [9.78, 0.65, 10.46], [8.7, 1.37, 2.04], [5.23, 6.83, 5.21], [2.25, 9.08, 0.76], [6.88, 5.73, 2.65], [2.49, 2.64, 4.62], [1.18, 5.6, 0.46], [6.07, 9.69, 9.48], [2.54, 3.51, 1.88], [3.38, 5.48, 8.75], [4.68, 7.1, 2.74], [3.44, 9.18, 6.46], [2.59, 10.18, 3.0], [0.87, 1.47, 8.33], [9.3, 0.12, 7.14], [6.87, 4.43, 9.19], [9.01, 2.87, 8.81], [4.94, 2.43, 10.55], [7.72, 1.87, 5.36], [5.83, 6.94, 8.37], [9.13, 9.96, 4.48], [9.36, 5.49, 10.4], [6.48, 0.65, 3.64], [0.28, 9.89, 2.05], [0.46, 6.37, 8.82], [3.62, 2.2, 7.5], [7.2, 1.27, 10.37], [9.31, 7.9, 6.68], [7.43, 3.8, 0.88], [1.31, 0.45, 5.69], [9.09, 4.01, 3.5], [7.05, 7.54, 1.07], [4.71, 9.73, 4.33], [8.33, 8.16, 9.37], [0.64, 8.21, 4.45], [1.82, 6.85, 6.69], [1.22, 5.05, 4.13], [6.11, 1.6, 7.93], [10.08, 5.75, 5.7], [4.78, 7.95, 0.23], [1.9, 0.89, 1.03], [3.95, 0.26, 10.05], [6.43, 3.09, 3.54], [2.39, 2.94, 9.92], [3.21, 8.07, 8.98], [10.54, 2.71, 5.49], [5.4, 10.01, 1.83], [0.01, 3.08, 0.3], [5.03, 5.42, 0.23], [7.93, 5.79, 6.96], [7.96, 9.74, 0.86], [0.91, 9.28, 7.88]], "P": [[8.82, 6.58, 6.02], [5.78, 9.89, 3.3], [1.79, 10.13, 1.76], [4.25, 6.51, 4.1], [0.05, 6.24, 10.3], [6.44, 1.95, 4.52]], "Si": [[5.08, 2.53, 7.0], [8.35, 0.66, 0.63], [1.13, 1.82, 4.81]]}}, "density": {"method": "The volume that VASP's r²SCAN+rVV10 gave after the learned potential's quench.", "known_error": "It was 4% from the measured density (root mean square) in 45 oxide glasses and dense films.", "g_per_cm3": 2.86}, "thermal_conductivity": {"method": "Calculated by the harmonic theory of Allen and Feldman, in r²SCAN+rVV10 without spin, by our plane-wave PAW DFT code. That relaxed the cell's atoms again at its volume, to 0.003 eV/Å, and found its force constants by perturbation theory, at 500 eV and Γ. They were interpolated to 4×4×4 wavevectors, with the long-ranged forces of the Born charges. A mode's diffusivity sums its couplings to the others by the heat flux, and we gave that sum's delta function a Gaussian's standard deviation of 1.5 meV, which is four spacings of the lower half of the modes. The modes have Bose–Einstein statistics, and the structure is frozen at every temperature. Anharmonicity, the long free paths of sound waves, any electrons' heat and a film's interfaces are left out.", "known_error": "It usually reads low, and it failed its check on films. For about 55 bulk oxide glasses at room temperature, it gave a median 0.8 of the measured value, and 0.65 to 1.1 for eight in ten. About a quarter of those were measured as diffusivities, which we multiplied by our own heat capacities. For 19 oxide and nitride films the median was 0.8 too, but that range was 0.5 to 1.6, and it predicted the changes between one laboratory's films no better than assuming none. In–Zn and In–Ga–Zn oxides read 0.45 to 0.75, and no oxide of Hf or Zr could be checked. Other temperatures are nearly unchecked, and the cold values can be much lower still, as Si₃N₄'s was at 100 K.", "at_300_k_w_per_m_k": 1.12, "along_x_y_and_z_at_300_k_w_per_m_k": [1.12, 1.09, 1.15], "by_temperature_w_per_m_k": {"100 K": 0.488, "150 K": 0.728, "200 K": 0.904, "250 K": 1.03, "300 K": 1.12, "400 K": 1.24, "500 K": 1.31, "600 K": 1.35}}, "dielectric_response": {"method": "Perturbation theory in r²SCAN+rVV10 by our DFT code, on a shifted 2×2×2 mesh, with the ions' part from the harmonic modes at Γ. One soft mode can dominate that part in a cell.", "known_error": "These weren't themselves checked against measurements. In 356 oxide cells both constants were a median 2% above those of a method in VASP, whose static constant erred by about 25% against measured oxides. That one was 1.6 to 1.8 times too high for five of nine films with much La or Zr, and only 0.4 to 0.6 of the four highest measured constants, those of Nb₂O₅, SrTa₂O₆, LaLuO₃ and a bismuth borate.", "electronic_dielectric_constant": 2.58, "static_dielectric_constant": 6.8, "mean_born_charges_e": {"Al": 2.72, "Mg": 2.05, "O": -1.71, "P": 3.53, "Si": 3.04}}, "run_times": ["r²SCAN+rVV10 relaxation, perturbation theory with a field and Allen–Feldman sums in our DFT code (102 atoms): 418 s on 16 vCPUs (AMD EPYC)."]}